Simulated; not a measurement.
{"formula": "Zr12ZnAl3", "space_group": "P4/mmm", "property": "relaxed structure and formation energy", "method": {"name": "r²SCAN", "program": "dft", "known_error": "On alloys and other crystals with few anions or none in our tests, it missed measured formation enthalpies by 0.05 eV per atom and volumes by 1.5% on average. Its competing phases and elements may have used any of our builds. Put on one zero, their energies agreed within 0.13 meV per atom in nine of ten, but about one magnetic run in fifty ended in another state."}, "notes": ["A learned potential took the relaxation's first steps, and DFT finished it. No distortion of lower symmetry was looked for, except any that an order of spins or orbitals brings, so the crystal may be unstable against one.", "The hull is built from a list of measured and predicted phases of these elements, in the same method. Most of those were relaxed by a learned potential and then loosely by DFT, which in a few left the potential's cell as it was.", "In our tests the cohesive energies of 22 transition metals missed by 0.4 eV per atom on average, and a compound carries its elements' errors in proportion.", "The states at the Fermi level are averaged over about 0.1 eV.", "A label such as Zr1 counts that element's sites, in the structure's order.", "The formation energy is relative to ω-Zr (lower in r²SCAN than its usual form), hcp Zn and fcc Al.", "Our list of phases has no other structure of this formula, so none was compared."], "values": {"formation_energy_eV_per_atom": -0.266, "energy_above_hull_meV_per_atom": 6, "cohesive_energy_eV_per_atom": 5.3, "band_gap_eV": 0.0, "states_at_fermi_level_per_eV_per_atom": 0.8, "unenhanced_sommerfeld_coefficient_mJ_per_K2_per_mol_of_atoms": 1.89, "density_g_per_cm3": 6.18, "volume_Å3_per_atom": 20.83, "magnetic_order": "none", "dimensions_of_bonding": 3, "is_polar": false, "nearest_neighbours_Å": {"Zr–Al": 3.08, "Zr–Zn": 3.08, "Zr–Zr": 3.08}, "neighbours": {"Zr1": "8 Zr at 3.08 Å and 4 Zn at 3.09 Å [cuboctahedron]", "Zr2, Zr3 and Zr5": "4 Al at 3.09 to 3.10 Å and 8 Zr at 3.08 to 3.10 Å [cuboctahedron]", "Zr4": "2 Al at 3.08 Å, 8 Zr (4 at 3.08 and 4 at 3.09 Å) and 2 Zn at 3.08 Å [cuboctahedron]", "Zn": "12 Zr (8 at 3.08 and 4 at 3.09 Å) [cuboctahedron]", "Al1 and Al2": "12 Zr at 3.08 to 3.10 Å [cuboctahedron]"}, "lowest_mixture_of_other_formulas": [{"formula": "Zr3Al", "space_group": "Pm-3m", "share_of_atoms": 0.75, "formation_energy_eV_per_atom": -0.309, "structure_is_from": "the Materials Project"}, {"formula": "ZrZn", "space_group": "Pm-3m", "share_of_atoms": 0.125, "formation_energy_eV_per_atom": -0.322, "structure_is_from": "the Materials Project"}, {"formula": "Zr", "share_of_atoms": 0.125}], "energy_above_that_mixture_meV_per_atom": 6}, "structure": {"cell": {"a": 4.37, "c": 17.457}, "sites": [["Zr", "1a", 0, 0, 0], ["Zr", "1b", 0, 0, 0.5], ["Zr", "2g", 0, 0, 0.2489], ["Zr", "4i", 0, 0.5, 0.1243], ["Zr", "4i", 0, 0.5, 0.3747], ["Zn", "1c", 0.5, 0.5, 0], ["Al", "1d", 0.5, 0.5, 0.5], ["Al", "2h", 0.5, 0.5, 0.2483]], "relaxed_in": "r²SCAN", "before_relaxation": {"source": "a calculated one from the Alexandria database", "space_group": "P4/mmm", "cell": {"a": 4.382, "c": 17.49}, "sites": [["Zr", "1a", 0, 0, 0], ["Zr", "1b", 0, 0, 0.5], ["Zr", "2g", 0, 0, 0.2493], ["Zr", "4i", 0, 0.5, 0.1246], ["Zr", "4i", 0, 0.5, 0.3747], ["Zn", "1c", 0.5, 0.5, 0], ["Al", "1d", 0.5, 0.5, 0.5], ["Al", "2h", 0.5, 0.5, 0.2484]]}}, "notes_on_the_results": {"notes": ["The relaxed crystal is itself among the listed phases, one from Alexandria.", "No lower state came from starting with parallel or opposed spins."]}, "run_times": {"relaxation_and_ground_state": ["The learned potential PET-MAD, first guess at the structure, which DFT may not use (16 atoms): 18 s on 4 vCPUs (AMD EPYC).", "r²SCAN single point, 21 runs (16 atoms): from 14 s (98 k-points, light settings) to 37 s (98 k-points, spin-polarised, light settings) on 4 vCPUs (AMD EPYC), summing to 8.2 min.", "r²SCAN single point, 3 runs (16 atoms): from 12 s (98 k-points, spin-polarised, light settings) to 17 s (676 k-points) on 16 vCPUs (AMD EPYC), summing to 43 s.", "r²SCAN relaxation (16 atoms, 144 k-points, 4 steps): 10 s on 16 vCPUs (AMD EPYC).", "r²SCAN single point with band energies (16 atoms, 243 k-points, bands at 100 k-points): 24 s on 16 vCPUs (AMD EPYC).", "Together these used 55 vCPU-minutes."]}}